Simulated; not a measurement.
{"formula": "Ca2YAgS4", "space_group": "P2/m", "property": "band gap under pressure", "method": {"name": "r²SCAN, from cells of slightly less and more volume with the shape and atoms relaxed, at 0 K", "program": "dft", "known_error": "In our tests of r²SCAN on nine mostly stiff crystals without moments, the gap's dE/d ln V was on average 1.0 eV from the measured one and its dE/dP 7 meV per GPa, though a soft crystal's error per GPa can be many times that."}, "notes": ["The remaining notes are on the crystal's structure and ground state.", "r²SCAN puts Cu's and Ag's filled d levels too high, so such a compound's gap is typically 0.6 to 1.1 eV too narrow, and can close."], "structure": {"cell": {"a": 6.87, "b": 4.003, "c": 6.863, "beta": 109.38}, "sites": [["Ag", "1a", 0, 0, 0], ["Ca", "1e", 0.5, 0.5, 0], ["Ca", "1g", 0.5, 0, 0.5], ["Y", "1f", 0, 0.5, 0.5], ["S", "2m", 0.2446, 0, 0.7402], ["S", "2n", 0.2463, 0.5, 0.2568]], "relaxed_in": "r²SCAN", "starting_structure": "a calculated one from the Alexandria database"}, "values": {"gap_slope_with_pressure_meV_per_GPa": -52.7, "gap_slope_with_log_volume_eV": 3.56, "least_direct_gap_slope_with_log_volume_eV": 2.69, "hydrostatic_bulk_modulus_GPa": 67.5}, "ground_state": {"method": "r²SCAN", "program": "dft", "energy_above_hull_meV_per_atom": 47, "band_gap_eV": 1.29, "magnetic_order": "none"}, "notes_on_the_results": {"notes": ["With 2% less and more volume (steps of 0.02 in ln V), and the shape and atoms relaxed, the pressure changes by +1.41 and −1.29 GPa, which is a bulk modulus of 67.5 GPa. Each 1% of volume changes a by 0.30%, b by 0.32% and c by 0.36%, and the angles too.", "The r²SCAN gap changes by −72 meV when squeezed and by +70 meV when stretched, so dE/d ln V is 3.56 eV and dE/dP is −52.7 meV per GPa.", "The least direct gap changes by −55 meV when squeezed and by +53 meV when stretched, so its dE/d ln V is 2.69 eV and its dE/dP is −39.9 meV per GPa."]}, "run_times": {"this_property": ["r²SCAN relaxation in a fixed cell, 7 runs (8 atoms, 240 k-points): from 9 s (1 step) to 13 s (3 steps) on 16 vCPUs (AMD EPYC), summing to 74 s.", "r²SCAN single point with band energies, 3 runs (8 atoms, 54 k-points, bands at 74 k-points): 13 to 14 s each on 4 vCPUs (AMD EPYC), summing to 40 s.", "Together these used 22 vCPU-minutes."]}}